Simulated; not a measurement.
{"formula": "FeCoNi", "space_group": "I4mm", "property": "magnetic ground state among collinear orders", "method": {"name": "r²SCAN", "program": "dft", "known_error": "On metals of V to Ni other than oxides and halides in our tests, it told rightly whether a magnet has a net moment or is an antiferromagnet in 82 of 96, made strong magnets' net moments 14% too large on average, and gave moments to 13 of 22 that have no magnetic order. Its competing phases and elements may have used any of our builds. Put on one zero, their energies agreed within 0.13 meV per atom in nine of ten, but about one magnetic run in fifty ended in another state."}, "notes": ["The moments are spins alone, and a site's is that within a sphere whose radius is about 0.4 of its atom's shortest bond.", "Moments that are too large can reverse the polarisation's sign, as they do in iron.", "r²SCAN puts the magnetic metals Cr, Fe and Co too low in energy beside many of their compounds, so one that has been made can seem unstable, most of all where that element is among its competing phases.", "In our tests r²SCAN made most magnetic metals' net moments too large, a few by over half. A weak moment can be several times too large, and even a large one may not be real."], "caution": "Some of these results are doubtful; see the notes after them.", "values": {"magnetic_order": "ferromagnetic", "kind_of_order_is_decided_in_this_method": true, "net_moment_μB_per_formula_unit": 5.47, "magnetisation_T": 1.92, "site_moments_μB": {"Fe": 2.94, "Co": 2.03, "Ni": 0.78}, "spin_polarisation_at_fermi_level_percent": -54, "list_of_orders": [{"order": "parallel spins", "energy_meV_per_magnetic_atom": 0}, {"order": "spins opposed in none of the Fe–Fe pairs at 2.46 Å, none of the Co–Fe pairs at 2.59 Å and all at 3.57 Å", "energy_meV_per_magnetic_atom": 80}, {"order": "spins opposed in none of the Fe–Fe pairs at 2.46 Å, all of the Co–Fe pairs at 2.59 Å and none at 3.57 Å", "energy_meV_per_magnetic_atom": 133}, {"order": "spins opposed in all of the Fe–Fe pairs at 2.46 Å, half of the Co–Fe pairs at 2.59 Å and half at 3.57 Å", "energy_meV_per_magnetic_atom": 204}, {"order": "Co opposed to Fe (spins opposed in none of the Fe–Fe pairs at 2.46 Å, all of the Co–Fe pairs at 2.59 Å and all at 3.57 Å) (1.4 μB on Co)", "energy_meV_per_magnetic_atom": 221}]}, "measured": ["Measured on FeCoNi (Fm-3m): saturation magnetisation 1.316 T (polycrystal).", "Measured on Fe0.333Co0.333Ni0.333 (alloy, Fm-3m): saturation moment per atom 1.702 μB (5 K, SQUID magnetometry).", "Measured on Fe0.3333Co0.3333Ni0.3333 (alloy, Fm-3m): saturation moment per atom 1.7 μB (5 K, SQUID magnetometry)."], "structure": {"cell": {"a": 2.462, "c": 10.981}, "sites": [["Fe", "2a", 0, 0, 0], ["Co", "2a", 0, 0, 0.3255], ["Ni", "2a", 0, 0, 0.6671]], "relaxed_in": "r²SCAN", "starting_structure": "a calculated one from the Alexandria database"}, "ground_state": {"method": "r²SCAN", "program": "dft", "energy_above_hull_meV_per_atom": 120}, "notes_on_the_results": {"notes": ["By their coarse meshes of k-points, the list's energies can be several meV off.", "The polarisation is averaged over about 0.1 eV, and is negative since it favours the minority spin.", "In a separate calculation of its elastic constants at 0 K, a strain lowered the structure's energy, so it came out mechanically unstable. These values are for it undistorted.", "This is the lowest state found from 12 collinear starts. The list's distances and energies, per Fe or Co or Ni atom, are from rougher runs with fewer k-points, on the structure relaxed from parallel spins. With the two compared states relaxed and with the full k-points, the best other state lies 80 meV per Fe or Co or Ni atom higher. The list leaves out further states, from +176 up."]}}